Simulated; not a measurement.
{"formula": "Cr3C2", "space_group": "Pnma", "property": "plasma frequency and Fermi velocity", "method": {"name": "r²SCAN", "program": "The DFT code and BoltzTraP2 26.3.1", "known_error": "In our tests on 28 metals, its plasma frequencies missed the measured ones by 13% in the median and were mostly too high, most of all in the magnets Fe and FeSn, at 1.7 and 2.6 times the measured."}, "notes": ["BoltzTraP2 interpolated the bands from 208 irreducible k-points. The sums over the Fermi surface are at 300 K, without spin–orbit coupling. The plasma frequency is Drude's, unscreened. All electrons are taken to have one mean free path λ, which isn't calculated. Correlations that make electrons heavier are left out.", "These are the figures of the magnetic order that is given, and can change much with that order.", "The remaining notes are on the crystal's structure and ground state.", "A crystal with this formula and space group has been made, but this one began from another, predicted structure, and needn't have the same arrangement of atoms.", "r²SCAN puts the magnetic metals Cr, Fe and Co too low in energy beside many of their compounds, so one that has been made can seem unstable, most of all where that element is among its competing phases.", "r²SCAN can give a metal moments that are too large, or that the real one lacks, and can choose the wrong order."], "caution": "The crystal's structure or ground state is in some doubt; see the notes after the results.", "structure": {"cell": {"a": 8.005, "b": 2.786, "c": 7.992}, "sites": [["Cr", "4c", 0.0608, 0.25, 0.135], ["Cr", "4c", 0.2081, 0.25, 0.8174], ["Cr", "4c", 0.3846, 0.25, 0.0697], ["C", "4c", 0.3104, 0.25, 0.4984], ["C", "4c", 0.4673, 0.25, 0.8257]], "relaxed_in": "r²SCAN", "starting_structure": "a calculated one from the Alexandria database"}, "values": {"plasma_frequency_eV": 2.36, "rms_fermi_velocity_1e5_m_per_s": 2.27, "resistivity_times_mean_free_path_1e-16_ohm_m2": 20.4, "lowest_plasma_frequency_eV": 1.01, "highest_plasma_frequency_eV": 3.72, "resistivity_times_mean_free_path_along_best_axis_1e-16_ohm_m2": 8.31, "resistivity_times_mean_free_path_along_worst_axis_1e-16_ohm_m2": 100}, "ground_state": {"method": "r²SCAN", "program": "dft", "energy_above_hull_meV_per_atom": 16, "magnetic_order": "antiferromagnetic"}, "notes_on_the_results": {"notes": ["The plasma frequency is 3.72 eV along b, 1.33 along a and 1.01 along c, with a root mean square of 2.36. On their own k-mesh, these sums have 0.37 states per eV and atom at the Fermi level.", "The resistivity times λ is 8.31 × 10⁻¹⁶ Ω m² along b, 60.2 along a and 100 along c, with a harmonic mean of 20.4.", "The remaining notes are on the crystal's structure and ground state.", "The crystal lies 16 meV per atom above another structure of this formula, a measured one (COD 9009906) in space group Pnma too but with its atoms arranged differently."]}, "run_times": {"this_property": ["r²SCAN single point with band energies, 3 runs (20 atoms, 500 k-points, spin-polarised): from 52 s (bands at 87 k-points) to 95 s (bands at 320 k-points) on 16 vCPUs (AMD EPYC), summing to 3.6 min.", "BoltzTraP2, band interpolation and Boltzmann transport, 2 runs (20 atoms, 20 bands): 6 s (208 irreducible k-points) and 7 s (87 irreducible k-points) on 4 vCPUs (AMD EPYC).", "Together these used 59 vCPU-minutes."]}}